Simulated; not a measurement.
{"formula": "Bi2ZrS5", "space_group": "Cmcm", "property": "electric field gradients and quadrupole couplings", "method": {"name": "r²SCAN+rVV10", "program": "dft", "known_error": "In our tests on 74 crystals, 83 quadrupole couplings of various elements lay typically 10% from the measured ones, and within 25% four times in five, though small ones can be far off."}, "notes": ["The gradients are for atoms at rest. Vzz is the tensor's principal value of largest size. A coupling is the size of eQVzz/h, for the isotope's tabulated quadrupole moment Q (Stone, IAEA, INDC(NDS)-0833, 2021, and for Bi arXiv:2503.19488). A site's number counts its element's sites in the structure's order. The gradients are calculated with harder PAW data than usual, which can change the gradients at elements other than Bi by about a tenth.", "Spin–orbit coupling is left out, which can move the gradients at and beside Bi. In our tests it moved some heavy elements' by next to nothing, and Bi's in Bi₂Se₃ by over half.", "The remaining notes are on the crystal's structure and ground state.", "Without spin–orbit coupling, the gap in r²SCAN+rVV10 of a compound of Pb, Bi or Po can be far wider than the real one, as it is in PbTe and Bi₂Te₃.", "With spin–orbit coupling a gap in r²SCAN+rVV10 is usually too narrow, so it needn't be nearer the real one than the gap without."], "caution": "Some of these results are doubtful; see the notes after them.", "values": {"sites": {"Bi": {"Vzz_1e21_V_per_m2": -19.6, "asymmetry": 0.73, "Vzz_axis": "towards a neighbouring S", "isotope": "209Bi", "quadrupole_coupling_size_MHz": 200, "highest_NQR_line_MHz": 31.8}, "Zr": {"Vzz_1e21_V_per_m2": 7.41, "asymmetry": 0.84, "isotope": "91Zr", "quadrupole_coupling_size_MHz": 31.5, "highest_NQR_line_MHz": 8.56}, "S1": {"Vzz_1e21_V_per_m2": -1.93, "asymmetry": 0.39, "isotope": "33S", "quadrupole_coupling_size_MHz": 3.23, "highest_NQR_line_MHz": 1.66}, "S2": {"Vzz_1e21_V_per_m2": -6.26, "asymmetry": 0.65, "isotope": "33S", "quadrupole_coupling_size_MHz": 10.5, "highest_NQR_line_MHz": 5.61}, "S3": {"Vzz_1e21_V_per_m2": 4.93, "asymmetry": 0.81, "isotope": "33S", "quadrupole_coupling_size_MHz": 8.28, "highest_NQR_line_MHz": 4.57}}}, "structure": {"cell": {"a": 5.304, "b": 13.257, "c": 12.836}, "sites": [["Bi", "8f", 0, 0.144, 0.0605], ["Zr", "4c", 0, 0.8027, 0.25], ["S", "4c", 0, 0.2697, 0.25], ["S", "8f", 0, 0.0532, 0.6235], ["S", "8f", 0, 0.3106, 0.5859]], "relaxed_in": "r²SCAN+rVV10", "starting_structure": "a calculated one from the Alexandria database"}, "ground_state": {"method": "r²SCAN+rVV10", "program": "dft", "energy_above_hull_meV_per_atom": 120, "magnetic_order": "none"}, "notes_on_the_results": {"notes": ["By Löwdin's projections, Bi's p orbital along the axis of Vzz holds 0.73 electrons, and the two across it 0.69 each on average. These counts move charge from anions to cations, so they compare only between sites with like neighbours, and to about 0.03 electron. In our tests an imbalance of under 0.2 electron followed the gradient poorly.", "Where the asymmetry is near 1, Vzz's sign and axis say little."]}, "run_times": {"this_property": ["r²SCAN+rVV10 single point with electric field gradients (16 atoms, 80 k-points, 800 eV cutoff): 77 s on 4 vCPUs (AMD EPYC).", "r²SCAN+rVV10 single point (16 atoms, 80 k-points): 42 s on 4 vCPUs (AMD EPYC).", "Together these used 7.9 vCPU-minutes."]}}